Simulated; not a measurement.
{"formula": "AgMg2InTe4", "space_group": "I-42m", "property": "lattice thermal conductivity", "of": {"temperature_K": 300}, "method": {"name": "the phonons' Boltzmann equation with three-phonon, four-phonon and isotope scattering, and wave-like tunnelling between branches, on forces from r²SCAN+rVV10", "program": "The DFT code, phono3py 4.13 and FourPhonon 1.3, with our own scripts for the force constants", "known_error": "In our test of r²SCAN near 300 K on 44 crystals that are bonded in three dimensions, it lay typically 13% above single crystals' measured values and 50% above polycrystals', and one in ten was off by a factor of 2."}, "notes": ["The crystal is taken as perfectly ordered, and any mixing of its elements on one kind of site, as in a solid solution, would usually lower the conductivity, and greatly if their masses differ widely.", "The conductivity is a mean over directions, for the perfect lattice as it is at 0 K, whether or not that survives to this temperature.", "The force constants were fitted to the forces in 140 randomly displaced supercells, with Born charges found by perturbation theory with r²SCAN.", "The strongest bonds set the cubic forces' share, which says little of a loosely held atom.", "The carriers' medians are weighted by the heat that each mode carries, and that of the free path needn't be the product of the other two. These medians follow whichever modes still carry the heat, so more scattering can raise them.", "Branches are counted from the lowest at each wavevector.", "The phonons' mesh has 1,210 wavevectors, and a listed mode's share of the heat is that of all its equivalent wavevectors together. The modes nearest Γ also stand for the longer waves that the mesh misses, so their shares, and those of the lowest frequencies, depend on the mesh. The four-phonon rates are sampled at random, so the lifetime and share of a mode that is scattered mostly that way can be far off.", "Tunnelling between branches is in the conductivity, and is left out of the shares of the heat and of the medians.", "The grains' walls are taken to scatter every phonon. The values by axis within one grain have the bulk crystal's tunnelling.", "Wavevectors q are in the reciprocal axes of the conventional cell.", "The values leave out spin–orbit coupling.", "The remaining notes are on the crystal's structure and ground state.", "r²SCAN+rVV10 puts Cu's and Ag's filled d levels too high, so such a compound's gap is typically 0.6 to 1.1 eV too narrow, and can close.", "With spin–orbit coupling a gap in r²SCAN+rVV10 is usually too narrow, so it needn't be nearer the real one than the gap without."], "values": {"conductivity_W_per_m_K": 2.5, "conductivity_by_axis_W_per_m_K": {"a": 2.6, "b": 2.6, "c": 2.4}, "isotopically_pure_conductivity_W_per_m_K": 2.6, "conductivity_in_100_nm_grains_W_per_m_K": 1.4, "conductivity_by_axis_within_one_100_nm_grain_W_per_m_K": {"a": 1.5, "b": 1.5, "c": 1.3}, "frequency_below_which_heat_is_carried_in_100_nm_grains_cm-1": {"50%": 30, "90%": 80}, "percent_of_heat_by_the_lowest_three_branches_in_100_nm_grains": 58, "lattice_thermal_diffusivity_mm2_per_s": 2.1, "isochoric_heat_capacity_MJ_per_m3_K": 1.19, "heat_carriers": {"median_free_path_nm": 78, "median_speed_km_per_s": 1.6, "median_lifetime_ps": 48, "percent_of_heat_capacity_that_carries_half_the_heat": 0.83}, "frequency_below_which_heat_is_carried_cm-1": {"50%": 23, "90%": 63}, "percent_of_heat_by_frequency_cm-1": {"0 to 10": 15, "10 to 20": 29, "20 to 30": 26, "30 to 40": 7, "40 to 50": 6, "50 to 60": 6, "60 to 70": 4, "70 to 80": 2, "80 to 90": 2, "over 90": 4}, "percent_of_heat_by_branch": {"1": 32, "2": 29, "3": 14, "4": 2, "5": 3, "6": 2, "7 to 24": 18}, "modes_that_carry_the_most_heat": [{"branch": 1, "at": "q = (1/11, 0, 0)", "equivalent_wavevectors": 4, "frequency_cm-1": 8, "speed_km_per_s": 1.7, "lifetime_ps": 420, "percent_of_heat": 4.5}, {"branch": 2, "at": "q = (1/11, 0, 0)", "equivalent_wavevectors": 4, "frequency_cm-1": 9, "speed_km_per_s": 1.8, "lifetime_ps": 320, "percent_of_heat": 3.8}, {"branch": 3, "at": "q = (1/11, 0, 0)", "equivalent_wavevectors": 4, "frequency_cm-1": 15, "speed_km_per_s": 3.2, "lifetime_ps": 97, "percent_of_heat": 3.6}, {"branch": 2, "at": "q = (1/11, 0, 1/5)", "equivalent_wavevectors": 8, "frequency_cm-1": 14, "speed_km_per_s": 1.9, "lifetime_ps": 140, "percent_of_heat": 3.3}, {"branch": 3, "at": "q = (1/11, 0, 1/5)", "equivalent_wavevectors": 8, "frequency_cm-1": 24, "speed_km_per_s": 3.2, "lifetime_ps": 44, "percent_of_heat": 3.0}, {"branch": 3, "at": "q = (0, 0, 1/5)", "equivalent_wavevectors": 2, "frequency_cm-1": 17, "speed_km_per_s": 3.2, "lifetime_ps": 110, "percent_of_heat": 2.4}, {"branch": 1, "at": "q = (1/11, 0, 1/5)", "equivalent_wavevectors": 8, "frequency_cm-1": 9, "speed_km_per_s": 1.2, "lifetime_ps": 210, "percent_of_heat": 2.1}, {"branch": 2, "at": "q = (1/11, 1/11, 0)", "equivalent_wavevectors": 4, "frequency_cm-1": 14, "speed_km_per_s": 1.9, "lifetime_ps": 180, "percent_of_heat": 2.1}], "heat_capacity_weighted_anharmonic_linewidth_percent_of_frequency": 1.7, "cubic_forces_at_classical_thermal_displacements_percent_of_harmonic": 23, "four_phonon_percent_of_heat_carrying_phonons_scattering": 28, "tunnelling_percent_of_conductivity": 3}, "structure": {"cell": {"a": 6.484, "c": 12.718}, "sites": [["Ag", "2a", 0, 0, 0], ["Mg", "4d", 0, 0.5, 0.25], ["In", "2b", 0, 0, 0.5], ["Te", "8i", 0.2496, 0.2496, 0.1259]], "relaxed_in": "r²SCAN+rVV10", "starting_structure": "a calculated one from the Alexandria database"}, "ground_state": {"method": "r²SCAN+rVV10", "program": "dft", "energy_above_hull_meV_per_atom": 9, "magnetic_order": "none"}, "notes_on_the_results": {"notes": ["The conductivity would be 46% higher without four-phonon scattering, and 1% lower in the relaxation-time approximation.", "Our own correction for the longest sound waves, which phono3py's mesh samples poorly, gives 13% of the conductivity.", "Tunnelling isn't calculated again for the mean values without four-phonon scattering, with one isotope of each element and in grains, but is held at 0.07 W/(m K).", "By the fitted force constants, the lowest optical mode at Γ is 37 cm⁻¹, moving the atoms mostly perpendicular to c, with 58% of its kinetic energy on Te and 32% on Ag; and the lowest mode of the waves that double the cell, at q = (1/2, 1/2, 0), is 27 cm⁻¹, moving the atoms mostly perpendicular to c, with 46% of its kinetic energy on Te, 36% on Ag and 17% on In. Under 40 cm⁻¹ the fit can be off by tens of cm⁻¹, and can hide a weak instability.", "A separate calculation of its harmonic spectrum, by frozen waves, found no imaginary mode at its own wavevectors."]}, "run_times": {"this_property": ["Drawing of randomly displaced supercells: 1 s on 4 vCPUs (AMD EPYC).", "r²SCAN+rVV10 single point, 128 runs: from 8 s (24 atoms, 12 k-points) to 37 s (40 atoms, 16 k-points) on 16 vCPUs, summing to 31 min.", "r²SCAN+rVV10 single point, 16 runs (24 atoms, 9 k-points): 12 to 30 s each on 4 vCPUs (AMD EPYC), summing to 6.6 min.", "r²SCAN DFPT permittivity and Born charges with their ground state (8 atoms, 75 k-points, 7×7×7 k-mesh for the density and further k-points of its own for the field's response): 47 s on 16 vCPUs (AMD EPYC).", "phono3py and FourPhonon, phonon Boltzmann transport with three-phonon scattering and randomly sampled four-phonon processes, after a fit of force constants to given forces (8 atoms, 1,210 three-phonon q-points): 2.5 min on 16 vCPUs (Intel Xeon).", "Together these used 9.5 vCPU-hours."]}}